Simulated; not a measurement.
{"formula": "Y2Mg2In", "space_group": "R-3m", "property": "plasma frequency and Fermi velocity", "method": {"name": "r²SCAN", "program": "The DFT code and BoltzTraP2 26.3.1", "known_error": "In our tests on 28 metals, its plasma frequencies missed the measured ones by 13% in the median and were mostly too high, most of all in the magnets Fe and FeSn, at 1.7 and 2.6 times the measured."}, "notes": ["BoltzTraP2 interpolated the bands from 512 irreducible k-points. The sums over the Fermi surface are at 300 K, without spin–orbit coupling. The plasma frequency is Drude's, unscreened. All electrons are taken to have one mean free path λ, which isn't calculated. Correlations that make electrons heavier are left out."], "structure": {"cell": {"a": 5.163, "c": 17.443}, "sites": [["Y", "6c", 0, 0, 0.3967], ["Mg", "6c", 0, 0, 0.1825], ["In", "3a", 0, 0, 0]], "relaxed_in": "r²SCAN", "starting_structure": "a calculated one from the Alexandria database"}, "values": {"plasma_frequency_eV": 3.63, "rms_fermi_velocity_1e5_m_per_s": 3.89, "resistivity_times_mean_free_path_1e-16_ohm_m2": 15.7, "lowest_plasma_frequency_eV": 3.49, "highest_plasma_frequency_eV": 3.89, "resistivity_times_mean_free_path_along_best_axis_1e-16_ohm_m2": 13.6, "resistivity_times_mean_free_path_along_worst_axis_1e-16_ohm_m2": 17.0}, "ground_state": {"method": "r²SCAN", "program": "dft", "energy_above_hull_meV_per_atom": 87, "magnetic_order": "none"}, "notes_on_the_results": {"notes": ["The plasma frequency is 3.49 eV in the ab plane and 3.89 along c, with a root mean square of 3.63. On their own k-mesh, these sums have 0.89 states per eV and atom at the Fermi level.", "The resistivity times λ is 17.0 × 10⁻¹⁶ Ω m² in the ab plane and 13.6 along c, with a harmonic mean of 15.7."]}, "run_times": {"this_property": ["r²SCAN single point with band energies, 2 runs (5 atoms, 432 k-points): 8 s (bands at 198 k-points) and 10 s (bands at 72 k-points) on 4 vCPUs.", "r²SCAN single point with band energies, 3 runs (5 atoms, 432 k-points): from 6 s (bands at 320 k-points) to 7 s (bands at 512 k-points) on 16 vCPUs, summing to 19 s.", "BoltzTraP2, band interpolation and Boltzmann transport, 3 runs (5 atoms, 4 bands): from 5 s (72 irreducible k-points) to 6 s (512 irreducible k-points) on 4 vCPUs (Intel Xeon), summing to 16 s.", "Together these used 7.3 vCPU-minutes."]}}